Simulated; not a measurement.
{"formula": "La2Ni3IrSb4", "space_group": "P-4m2", "property": "Bader charges", "method": {"name": "r²SCAN, with Bader's analysis of the density", "program": "our DFT code", "known_error": "In our tests on over 100 crystals, our DFT code's and VASP's mean charges of an element differed by 0.01 e in the median, and by about 0.3 e at most, in perchlorates, where our DFT code's match a calculation with all the electrons."}, "notes": ["Sites are numbered by element in the order of the structure's list, and are given only where an element's atoms differ by 0.05 e or more.", "A Bader charge is not an oxidation state: in a salt it's usually smaller, and in an alloy it also counts how the atoms share the space.", "Our own script averages the atoms' charges, and gives any maximum of the density on a bond between two like atoms of a non-metal or metalloid to those atoms.", "Electrons between the atoms, as in an electride, count as an atom's unless the density has a maximum there.", "The values leave out spin–orbit coupling."], "values": {"mean_charges_e": {"La": 1.56, "Ni": -0.38, "Ir": -1.17, "Sb": -0.2}, "charges_of_unlike_sites_e": {"Ni1": -0.23, "Ni2": -0.45, "Sb1": -0.23, "Sb2": -0.24, "Sb3": -0.17}, "mean_basin_volumes_Å3": {"La": 22.0, "Ni": 15.3, "Ir": 23.2, "Sb": 23.5}}, "structure": {"cell": {"a": 4.53, "c": 10.081}, "sites": [["La", "2g", 0, 0.5, 0.2422], ["Ni", "1a", 0, 0, 0], ["Ni", "2g", 0, 0.5, 0.6176], ["Ir", "1b", 0.5, 0.5, 0], ["Sb", "1c", 0.5, 0.5, 0.5], ["Sb", "1d", 0, 0, 0.5], ["Sb", "2g", 0, 0.5, 0.8673]], "relaxed_in": "r²SCAN", "starting_structure": "a calculated one from the Alexandria database"}, "ground_state": {"method": "r²SCAN", "program": "our DFT code", "energy_above_hull_meV_per_atom": 33, "magnetic_order": "none"}, "run_times": {"this_property": ["Our DFT code, r²SCAN single point with Bader charges (10 atoms, 432 k-points): 66 s on 4 vCPUs (AMD EPYC)."]}}